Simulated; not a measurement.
{"formula": "FeCoZnGe", "space_group": "I-4m2", "property": "orbital make-up of the electronic states", "method": {"name": "r²SCAN, with Löwdin's projections of the states", "program": "our DFT code", "known_error": "In our tests on 61 crystals, our DFT code and VASP agreed within 0.05 eV on a centre and 1 point on a share nine times in ten, but another choice of orbitals often changes a share by 10 to 60% of itself, and typically moves a centre by 0.1 eV, or by 0.3 for an early metal's d and 0.7 for a metal's p."}, "notes": ["Our DFT code projects the states on free atoms' orbitals, made orthogonal by Löwdin's method, and our own script averages over energy, so counts and shares are approximate.", "A shell's centre is the mean energy of the middle 80% of its filled states, over all its element's atoms, and its marks are the means around their 10% and 90% points. Its count includes its share of the bonds, so a formally empty shell has one too.", "In our tests against measurement (in arXiv:1505.05245 and arXiv:2007.11150), r²SCAN put the d states of Zn and Cd 1.6 to 3.2 eV too high.", "Energies are from the Fermi level, and states are counted down to −12 eV, or −17 for Zn 3d, Ge 4s and Ge 4p. A shell may have gaps between its marks, so its centre is a mean and needn't be a level. Weight in a distant band can pull a mark far out, and the centre too.", "Densities of states are of both spins, and are converged to about 5%, except beside narrow peaks and in dips. Those at the Fermi level are averaged over about 0.1 eV, so beside a steep edge they take in its tail.", "The rest of the states lies in shells that aren't named, such as most elements' outer s, or in no orbital, as between the atoms. Most metals' empty p shells aren't projected on, so their neighbours' counts and shares take in part of that weight.", "The remaining notes are on the crystal's structure and ground state.", "r²SCAN puts the magnetic metals Cr, Fe and Co too low in energy beside many of their compounds, so one that has been made can seem unstable, most of all where that element is among its competing phases.", "r²SCAN can give a metal moments that are too large, or that the real one lacks, and can choose the wrong order."], "structure": {"cell": {"a": 3.892, "c": 6.359}, "sites": [["Fe", "2a", 0, 0, 0], ["Co", "2b", 0, 0, 0.5], ["Zn", "2c", 0, 0.5, 0.25], ["Ge", "2d", 0, 0.5, 0.75]], "relaxed_in": "r²SCAN", "starting_structure": "a calculated one from the Open Quantum Materials Database"}, "values": {"filled_shells": {"Fe 3d": {"electrons_per_atom": 7.0, "centre_eV": -2.68, "lower_mark_eV": -5.0, "upper_mark_eV": -0.8}, "Co 3d": {"electrons_per_atom": 8.1, "centre_eV": -1.9, "lower_mark_eV": -4.1, "upper_mark_eV": -0.7}, "Zn 3d": {"electrons_per_atom": 9.9, "centre_eV": -7.97, "lower_mark_eV": -8.2, "upper_mark_eV": -7.2}, "Ge 4s": {"electrons_per_atom": 1.5, "centre_eV": -10.22, "lower_mark_eV": -12.0, "upper_mark_eV": -5.5}, "Ge 4p": {"electrons_per_atom": 3.4, "centre_eV": -4.88, "lower_mark_eV": -8.0, "upper_mark_eV": -2.0}}, "states_at_the_fermi_level_per_eV_per_atom": 0.37, "mean_states_per_eV_per_atom_in_ranges_from_the_fermi_level": {"−1.5 to 0 eV": 0.95, "−0.3 to 0 eV": 0.32, "0 to 0.3 eV": 0.3, "0 to 1.5 eV": 0.61}, "shares_at_the_fermi_level_percent": {"Co 3d": 47, "Fe 3d": 33, "Ge 4p": 10, "Ge 4s": 1, "Zn 3d": 1, "the rest": 8}, "states_at_the_fermi_level_per_eV_per_atom_of_its_element": {"Fe 3d": 0.5, "Co 3d": 0.7, "Zn 3d": 0.011, "Ge 4s": 0.022, "Ge 4p": 0.15}}, "ground_state": {"method": "r²SCAN", "program": "our DFT code", "energy_above_hull_meV_per_atom": 181, "magnetic_order": "antiferromagnetic"}, "notes_on_the_results": {"notes": ["Within 1.5 eV of the Fermi level the density of states, per eV and atom and averaged over about 0.1 eV, is highest (1.68) at −1.30 eV. It stays above half of that from −2.78 to −0.53 eV, which reaches beyond those 1.5 eV. Within 1.5 eV of the Fermi level it is lowest (0.26) at +0.20 eV.", "The remaining notes are on the crystal's structure and ground state.", "The crystal's relaxation began in space group F-43m with 4 atoms in the primitive cell, and didn't keep that symmetry."]}, "run_times": {"this_property": ["Our DFT code, r²SCAN single point with density of states, 2 runs (8 atoms, 3,179-point k-mesh for the density of states, spin-polarised): 49 s (486 k-points) and 79 s (1,764 k-points) on 16 vCPUs (Intel Xeon)."]}}